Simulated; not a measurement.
{"formula": "Zr5Ge4", "space_group": "P6_3/mcm", "property": "optical response and colour of a metal", "method": {"name": "r²SCAN", "program": "dft", "known_error": "In our tests on 21 metals, its reflectance near 633 nm missed the measured one by 4 percentage points in the median, but by 19 to 28 in copper, TiN and AuAl₂, and in an earlier test by 38 in VN."}, "notes": ["The spectrum is that of independent particles, without local fields or spin–orbit coupling. The free electrons' damping isn't calculated, but taken as 0.1 eV. The transitions between bands are smeared by 0.1 eV, and their lifetimes, which would smooth peaks and dips, are left out.", "A reflectance is a flat surface's at normal incidence, and the colour is that of its mirror reflection in daylight. They and ε are means over polarisations. The film is free-standing and has that mean ε, and the sunlight is AM1.5G. The sphere is far smaller than the wavelength, and a value for a range is a mean over photon energy.", "The lowest plasmon is taken as the first energy at which ε₁ rises through zero with an ε₂ under 2, or under 5 if that zero is sharp. The strongest peak of energy loss can lie far higher. Over 8 eV ε₁ often grazes zero, so the plasmon can be many eV wide, and another zero could have counted. Its energy hasn't been tested against measurement."], "values": {"unscreened_plasma_energy_of_free_electrons_eV": 3.06, "least_unscreened_plasma_energy_over_polarisations_eV": 2.4, "polarisation_of_plasmon_and_onset": "along c", "lowest_plasmon_eV": 17.48, "interband_onset_eV": null, "reflectance_percent": {"450 nm": 44, "550 nm": 51, "633 nm": 53, "650 nm": 53}, "permittivity_at_633_nm": {"ε1": 5.8, "ε2": 22}, "interband_ε2": {"0.5 eV": 39, "0.75 eV": 26, "1 eV": 26, "1.25 eV": 22, "1.5 eV": 20, "2 eV": 22, "3 eV": 15, "5 eV": 13}, "colour_CIELAB": {"L*": 76, "a*": 0, "b*": 6, "C*": 6}, "sunlight_absorbed_by_an_opaque_piece_percent": 48, "daylight_through_a_10_nm_film_percent": 23, "width_of_hyperbolic_range_eV": 0.0, "absorption_of_a_small_sphere_in_water_um2_per_um3": {"400 to 700 nm": 13, "700 to 1350 nm": 4.9}, "mean_interband_ε2_from_800_to_2500_nm": 25}, "structure": {"cell": {"a": 8.328, "c": 5.718}, "sites": [["Zr", "4d", "1/3", "2/3", 0], ["Zr", "6g", 0.2717, 0, 0.25], ["Ge", "2b", 0, 0, 0], ["Ge", "6g", 0.6089, 0, 0.25]], "relaxed_in": "r²SCAN", "starting_structure": "a calculated one from the Open Quantum Materials Database"}, "ground_state": {"method": "r²SCAN", "program": "dft", "energy_above_hull_meV_per_atom": 36, "magnetic_order": "none"}, "notes_on_the_results": {"notes": ["The free electrons' plasma energy is 3.06 eV (2.4 across c and 4.1 along c). The plasmon is given for light polarised along c, where the crystal conducts best. That polarisation's ε₁ first rises through zero at 1.30 eV, but with an ε₂ of 22 that is too damped to count as a plasmon. The lowest zero that is sharp, or has little loss, is the plasmon at 17.48 eV.", "For light polarised along c, the ε₂ of the transitions between bands is already over 1 at 0.3 eV, the lowest energy that is looked at, so no onset is given. A clear window, in which it stays under 1 just above the plasmon, is looked for only where the plasmon lies under 5 eV.", "At 633 nm, by axis, ε is 9.8 + 22i across c and −2.1 + 22i along c. Depending on the polarisation, it reflects 51% across c and 57% along c, a contrast of 6 points.", "The absorption of a small sphere of it in water has no strong, clear peak between 0.5 and 5 eV, but rises to 39 μm² per μm³ by 5 eV. The sphere's plasmon needs ε₁ near −3.5 and a small ε₂.", "From 0.61 eV to 1.30 eV, ε₁ is negative for one polarisation and positive for another, and that is the widest of several such stretches. But to count as hyperbolic it has to be larger in size than ε₂ in both, and no such range is 0.05 eV wide. Within that stretch it comes nearest at 0.83 eV, where ε is 10 + 26i across c and −13 + 30i along c.", "The remaining notes are on the crystal's structure and ground state.", "The crystal lies 36 meV per atom above another structure of this formula, one from the Materials Project in space group P4_12_12."]}, "run_times": {"this_property": ["r²SCAN single point with independent-particle optics (18 atoms, 216 k-points, 268 bands, k·p interpolation between the k-points): 5.2 min on 4 vCPUs (Intel Xeon)."]}}